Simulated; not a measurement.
{"formula": "Mg3Zr2", "space_group": "R-3m", "property": "orbital make-up of the electronic states", "method": {"name": "r²SCAN, with Löwdin's projections of the states", "program": "our DFT code", "known_error": "In our tests on 61 crystals, our DFT code and VASP agreed within 0.05 eV on a centre and 1 point on a share nine times in ten, but another choice of orbitals often changes a share by 10 to 60% of itself, and typically moves a centre by 0.1 eV, or by 0.3 for an early metal's d and 0.7 for a metal's p."}, "notes": ["Our DFT code projects the states on free atoms' orbitals, made orthogonal by Löwdin's method, and our own script averages over energy, so counts and shares are approximate.", "A shell's centre is the mean energy of the middle 80% of its filled states, over all its element's atoms, and its marks are the means around their 10% and 90% points. Its count includes its share of the bonds, so a formally empty shell has one too.", "Energies are from the Fermi level, and states are counted down to −17 eV. A shell may have gaps between its marks, so its centre is a mean and needn't be a level. Weight in a distant band can pull a mark far out, and the centre too.", "Densities of states are of both spins, and are converged to about 5%, except beside narrow peaks and in dips. Those at the Fermi level are averaged over about 0.1 eV, so beside a steep edge they take in its tail.", "The rest of the states lies in shells that aren't named, such as most elements' outer s, or in no orbital, as between the atoms. Most metals' empty p shells aren't projected on, so their neighbours' counts and shares take in part of that weight."], "structure": {"cell": {"a": 3.227, "c": 38.796}, "sites": [["Mg", "3a", 0, 0, 0], ["Mg", "6c", 0, 0, 0.4002], ["Zr", "6c", 0, 0, 0.1984]], "relaxed_in": "r²SCAN", "starting_structure": "a calculated one from the Alexandria database"}, "values": {"filled_shells": {"Zr 4d": {"electrons_per_atom": 3.2, "centre_eV": -1.5, "lower_mark_eV": -2.7, "upper_mark_eV": -0.3}}, "states_at_the_fermi_level_per_eV_per_atom": 0.55, "mean_states_per_eV_per_atom_in_ranges_from_the_fermi_level": {"−1.5 to 0 eV": 0.69, "−0.3 to 0 eV": 0.61, "0 to 0.3 eV": 0.79, "0 to 1.5 eV": 0.89}, "shares_at_the_fermi_level_percent": {"Zr 4d": 62, "the rest": 38}, "states_at_the_fermi_level_per_eV_per_atom_of_its_element": {"Zr 4d": 0.86}}, "ground_state": {"method": "r²SCAN", "program": "our DFT code", "energy_above_hull_meV_per_atom": 55, "magnetic_order": "none"}, "notes_on_the_results": {"notes": ["Within 1.5 eV of the Fermi level the density of states, per eV and atom and averaged over about 0.1 eV, is highest (1.04) at +1.00 eV. Within 1.5 eV of the Fermi level it is lowest (0.52) at −0.05 eV."]}, "run_times": {"this_property": ["Our DFT code, r²SCAN single point with density of states (5 atoms, 13×13×13 k-mesh, 23×23×23 k-mesh for the density of states): 26 s on 16 vCPUs (AMD EPYC)."]}}